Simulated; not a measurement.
{"formula": "MnGaMoO6", "space_group": "P4_2nm", "property": "band gap and magnetic moments under pressure", "method": {"name": "r²SCAN+U (U = 1.7 eV on Mn and 2.7 eV on Mo), from cells of slightly less and more volume with the shape and atoms relaxed, at 0 K", "program": "dft", "known_error": "In our tests of r²SCAN on nine mostly stiff crystals without moments, the gap's dE/d ln V was on average 1.0 eV from the measured one and its dE/dP 7 meV per GPa, though a soft crystal's error per GPa can be many times that, and those tests say nothing of a magnet's slopes."}, "notes": ["The remaining notes are on the crystal's structure and ground state.", "The gap in r²SCAN+U may be too narrow, but a U on Mo or W can also open a gap in a crystal that is really a metal.", "r²SCAN+U can choose the wrong magnetic order, or give one to a crystal that really has none."], "caution": "Some of these results are doubtful; see the notes after them.", "values": {"gap_slope_with_pressure_meV_per_GPa": null, "gap_slope_with_log_volume_eV": null, "least_direct_gap_slope_with_log_volume_eV": -2.27, "log_moment_slope_with_log_volume": 0.65, "hydrostatic_bulk_modulus_GPa": 232}, "structure": {"cell": {"a": 4.508, "c": 8.978}, "sites": [["Mn", "2a", 0, 0, 0], ["Ga", "2a", 0, 0, 0.334], ["Mo", "2a", 0, 0, 0.6672], ["O", "4c", 0.1918, 0.1918, 0.8383], ["O", "4c", 0.1959, 0.1959, 0.1632], ["O", "4c", 0.2002, 0.2002, 0.4995]], "relaxed_in": "r²SCAN+U (U = 1.7 eV on Mn and 2.7 eV on Mo)", "starting_structure": "a calculated one from the Alexandria database"}, "ground_state": {"method": "r²SCAN+U", "program": "dft", "energy_above_hull_meV_per_atom": 39, "band_gap_eV": 0.98, "magnetic_order": "ferromagnetic"}, "notes_on_the_results": {"notes": ["With 2% less and more volume (steps of 0.02 in ln V), and the shape and atoms relaxed, in the same magnetic order, the pressure changes by +4.88 and −4.40 GPa, which is a bulk modulus of 232 GPa. Each 1% of volume changes a by 0.39% and c by 0.21%.", "The r²SCAN+U gap changes by +42 meV when squeezed and by −82 meV when stretched. Those make no single slope, as the bottom of the conduction bands moves to another k-point when stretched. The squeezed side alone gives a dE/d ln V of −2.11 eV and the stretched side −4.12, and neither counts as a result.", "The least direct gap changes by +42 meV when squeezed and by −49 meV when stretched, so its dE/d ln V is −2.27 eV and its dE/dP is 9.8 meV per GPa.", "The integral of the spin density's size, which is 0.50 μB per atom, changes by −1.21% when squeezed and by +1.39% when stretched, so d ln m/d ln V is 0.65. The net moment doesn't change.", "The remaining notes are on the crystal's structure and ground state.", "The gap depends on the magnetic order: on the k-points of the final runs in r²SCAN+U, an order with opposed spins at +1.6 meV per Mn or Mo atom has a gap about 0.5 eV wider than the given order's."]}, "run_times": {"this_property": ["r²SCAN+U relaxation in a fixed cell, 5 runs (18 atoms, 192 k-points, spin-polarised): from 17 s (1 step) to 34 s (5 steps) on 16 vCPUs (AMD EPYC), summing to 2.1 min.", "r²SCAN+U single point with band energies, 3 runs (18 atoms, 192 k-points, bands at 34 k-points, spin-polarised): 18 to 21 s each on 16 vCPUs (AMD EPYC), summing to 58 s.", "Together these used 49 vCPU-minutes."]}}